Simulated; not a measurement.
{"formula": "Ba2Pd6InB", "space_group": "R-3m", "property": "relaxed structure and formation energy", "method": {"name": "r²SCAN", "program": "dft", "known_error": "On alloys and other crystals with few anions or none in our tests, it missed measured formation enthalpies by 0.05 eV per atom and volumes by 1.5% on average. Its competing phases and elements may have used any of our builds. Put on one zero, their energies agreed within 0.13 meV per atom in nine of ten, but about one magnetic run in fifty ended in another state."}, "notes": ["A learned potential took the relaxation's first steps, and DFT finished it. No distortion of lower symmetry was looked for, except any that an order of spins or orbitals brings, so the crystal may be unstable against one.", "The hull is built from a list of measured and predicted phases of these elements, in the same method. Most of those were relaxed by a learned potential and then loosely by DFT, which in a few left the potential's cell as it was.", "In our tests the cohesive energies of 22 transition metals missed by 0.4 eV per atom on average, and a compound carries its elements' errors in proportion.", "The states at the Fermi level are averaged over about 0.1 eV.", "Our list of phases has no other structure of this formula, so none was compared."], "values": {"formation_energy_eV_per_atom": -0.567, "energy_above_hull_meV_per_atom": 39, "cohesive_energy_eV_per_atom": 4.29, "band_gap_eV": 0.0, "states_at_fermi_level_per_eV_per_atom": 0.41, "unenhanced_sommerfeld_coefficient_mJ_per_K2_per_mol_of_atoms": 0.97, "density_g_per_cm3": 8.38, "volume_Å3_per_atom": 20.57, "magnetic_order": "none", "dimensions_of_bonding": 3, "is_polar": false, "nearest_neighbours_Å": {"Pd–B": 2.13, "Pd–In": 2.75, "Ba–Pd": 3.18}, "neighbours": {"Ba": "12 Pd (6 at 3.18, 3 at 3.60 and 3 at 3.83 Å) and 3 In at 3.66 Å", "Pd": "1 B at 2.13 Å, 1 In at 2.75 Å, 6 Pd (4 at 2.84 and 2 at 3.17 Å) and 4 Ba (2 at 3.18, 1 at 3.60 and 1 at 3.83 Å)", "In": "6 Pd at 2.75 Å and 6 Ba at 3.66 Å [distorted icosahedron]", "B": "6 Pd at 2.13 Å [BPd₆ octahedron, angles 84 to 96°]"}, "lowest_mixture_of_other_formulas": [{"formula": "BaPd2", "space_group": "Fd-3m", "share_of_atoms": 0.52, "formation_energy_eV_per_atom": -0.648, "structure_is_from": "the Materials Project"}, {"formula": "Pd6In2B", "space_group": "Fm-3m", "share_of_atoms": 0.309, "formation_energy_eV_per_atom": -0.529, "structure_is_from": "Alexandria"}, {"formula": "BaPd3In2", "space_group": "P6mm", "share_of_atoms": 0.094, "formation_energy_eV_per_atom": -0.707, "structure_is_from": "our own calculations"}, {"formula": "BaB6", "space_group": "Pm-3m", "share_of_atoms": 0.077, "formation_energy_eV_per_atom": -0.503, "structure_is_from": "the Materials Project"}], "energy_above_that_mixture_meV_per_atom": 39}, "structure": {"cell": {"a": 6.013, "c": 19.713}, "sites": [["Ba", "6c", 0, 0, 0.274], ["Pd", "18h", 0.1577, 0.8423, 0.1116], ["In", "3a", 0, 0, 0], ["B", "3b", 0, 0, 0.5]], "relaxed_in": "r²SCAN", "before_relaxation": {"source": "a calculated one from the Alexandria database", "space_group": "R-3m", "cell": {"a": 6.08, "c": 19.861}, "sites": [["Ba", "6c", 0, 0, 0.2756], ["Pd", "18h", 0.158, 0.842, 0.1119], ["In", "3a", 0, 0, 0], ["B", "3b", 0, 0, 0.5]]}}, "notes_on_the_results": {"notes": ["The formation energy is relative to bcc Ba, fcc Pd (ferromagnetic in r²SCAN, unlike the real metal; the moments lower that metal by about 10 meV per Pd atom), tetragonal In and α-rhombohedral B.", "No lower state came from starting with parallel spins."]}, "run_times": {"relaxation_and_ground_state": ["The learned potential PET-MAD, first guess at the structure, which DFT may not use (10 atoms): 11 s on 4 vCPUs (AMD EPYC).", "r²SCAN single point, 5 runs (10 atoms): from 11 s (196 k-points, light settings) to 19 s (448 k-points) on 4 vCPUs (AMD EPYC), summing to 80 s.", "r²SCAN relaxation (10 atoms, 200 k-points, 5 steps): 11 s on 16 vCPUs (AMD EPYC).", "r²SCAN single point with band energies (10 atoms, 245 k-points, bands at 162 k-points): 17 s on 16 vCPUs (AMD EPYC).", "Together these used 14 vCPU-minutes."]}}